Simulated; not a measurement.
{"formula": "MoB", "space_group": "Cmcm", "property": "phonon spectrum", "method": {"name": "harmonic phonons by finite displacements in r²SCAN", "program": "The DFT code for the forces and phonopy 4.13 for the interpolation, with our own scripts for the force constants and sums", "known_error": "In our tests on crystals that r²SCAN makes metals without moments, the entropy at 298 K was typically 2% from the measured one and at worst 13% too low (13 crystals), the highest optical frequency at Γ, without any longitudinal shift, typically 4% and at worst 14% (14), and the zone's boundary wasn't tested."}, "notes": ["The force constants are from frozen waves at 21 distinct wavevectors, on a superlattice that is at least 12 Å across.", "The electrons are smeared by 0.15 eV, which weakens any anomaly that comes from the Fermi surface.", "The sums over the modes are given whether or not the crystal survives to each temperature, and leave out anharmonicity, thermal expansion and the electrons' part.", "The k-points can move a metal's low modes far: in our tests a denser mesh raised one by half in one metal, and made a large imaginary one real in another.", "An instability that the Fermi surface causes between the calculated wavevectors could be missed, as could a weak one to a uniform strain.", "The Debye temperature is that of a Debye spectrum with the same mean frequency, and can lie far from the usual one, which rests on the sound waves.", "The dispersion's lines are in the reciprocal axes of the conventional cell, and run from Γ up to the wave that doubles the primitive cell. A point with * is interpolated, which is least sure for the lowest branches, and can make a real mode imaginary.", "Wavevectors q are in the reciprocal axes of the conventional cell. After ≡ comes the shortest equivalent one.", "The remaining notes are on the crystal's structure and ground state.", "A real form can lie above another if it is made at high pressure or temperature. DFT can also misrank two forms, as r²SCAN puts rutile above anatase, and hcp Co above bcc."], "values": {"has_imaginary_modes": false, "highest_frequency_cm-1": 732, "optical_frequencies_at_gamma_cm-1": [204, 220, 273, 491, 503, 544, 579, 597, 695], "frequencies_at_zone_boundary_cm-1": {"q = (1, 0, 1/2) ≡ (0, 1, 1/2)": [154, 154, 174, 174, 252, 252, 487, 487, 567, 567, 706, 706], "q = (1, 0, 0) ≡ (0, 1, 0)": [166, 168, 169, 177, 211, 244, 474, 497, 557, 573, 590, 703], "q = (1/2, 1/2, 0)": [168, 187, 199, 214, 236, 254, 454, 467, 554, 628, 635, 700], "q = (0, 0, 1/2)": [180, 180, 207, 207, 209, 209, 479, 479, 557, 557, 699, 699], "q = (1/2, 1/2, 1/2)": [188, 188, 217, 217, 245, 245, 477, 477, 599, 599, 672, 672]}, "dispersion_cm-1": {"(ζ, 0, 0)": {"ζ = 0": [0, 0, 0, 204, 220, 273, 491, 503, 544, 579, 597, 695], "ζ = 1/4*": [129, 130, 183, 232, 233, 272, 473, 480, 566, 584, 597, 689], "ζ = 1/2": [175, 186, 197, 212, 224, 266, 456, 468, 554, 634, 635, 699], "ζ = 3/4*": [173, 175, 188, 190, 212, 260, 468, 475, 561, 606, 622, 699], "ζ = 1": [166, 168, 169, 177, 211, 244, 474, 497, 557, 573, 590, 703]}, "(0, ζ, 0)": {"ζ = 0": [0, 0, 0, 204, 220, 273, 491, 503, 544, 579, 597, 695], "ζ = 1/4*": [50, 50, 75, 208, 217, 270, 489, 502, 547, 576, 596, 696], "ζ = 1/2": [96, 96, 144, 208, 210, 260, 483, 500, 552, 573, 593, 699], "ζ = 3/4*": [136, 136, 192, 194, 198, 248, 477, 498, 555, 573, 591, 702], "ζ = 1": [166, 168, 169, 177, 211, 244, 474, 497, 557, 573, 590, 703]}, "(0, 0, ζ)": {"ζ = 0": [0, 0, 0, 204, 220, 273, 491, 503, 544, 579, 597, 695], "ζ = 1/8*": [70, 72, 109, 207, 222, 270, 491, 510, 544, 575, 587, 707], "ζ = 1/4": [127, 135, 179, 212, 217, 258, 472, 524, 546, 567, 596, 726], "ζ = 3/8*": [165, 181, 193, 201, 215, 236, 468, 500, 551, 561, 650, 726], "ζ = 1/2": [180, 180, 207, 207, 209, 209, 479, 479, 557, 557, 699, 699]}}, "density_of_states": {"bin_width_cm-1": 40, "percent_of_modes": [0, 0, 1, 4, 16, 20, 9, 0, 0, 0, 0, 9, 7, 2, 14, 6, 2, 8, 1]}, "mean_frequency_cm-1": 390, "mean_frequency_by_element_cm-1": {"Mo": 213, "B": 566}, "debye_temperature_of_the_mean_frequency_K": 748, "widest_gap_cm-1": 181, "branch_groups": [{"branches": 6, "range_cm-1": [0, 273], "kinetic_energy_percent": {"Mo": 98}}, {"branches": 2, "range_cm-1": [454, 526], "kinetic_energy_percent": {"B": 96}}, {"branches": 4, "range_cm-1": [544, 732], "kinetic_energy_percent": {"B": 98}}], "zero_point_energy_meV_per_atom": 72.5, "vibrational_free_energy_meV_per_atom": {"50 K": 72, "100 K": 72, "200 K": 65, "298 K": 51, "600 K": -26, "1000 K": -182}, "vibrational_entropy_J_per_K_mol_atoms": {"50 K": 0.4, "100 K": 3.1, "200 K": 10.2, "298 K": 16.7, "600 K": 31.3, "1000 K": 43.4}, "isochoric_heat_capacity_J_per_K_mol_atoms": {"50 K": 1.5, "100 K": 6.7, "200 K": 14.1, "298 K": 18.3, "600 K": 22.9, "1000 K": 24.2}, "isochoric_specific_heat_at_298_K_J_per_g_K": 0.343, "mean_on_site_force_constant_N_per_m": {"Mo": 281, "B": 211}, "rms_displacement_along_one_axis_at_298_K_Å": {"Mo": 0.047, "B": 0.062}, "rms_displacement_along_one_axis_at_0_K_Å": {"Mo": 0.03, "B": 0.054}, "rms_displacement_by_axis_at_298_K_Å": {"Mo": {"a": 0.047, "b": 0.046, "c": 0.048}, "B": {"a": 0.061, "b": 0.068, "c": 0.059}}}, "measured": ["Measured on MoB (phase not stated): Debye temperature 553 K (calorimetric, low-temperature specific heat).", "Measured on MoB (phase not stated): heat capacity 39.42 J/(mol K), or 19.71 J/(K·mol of atoms) (298.16 K).", "Measured on MoB (I41/amd): heat capacity 39.4 J/(mol K) (polycrystal, 298.16 K, drop calorimetry).", "Measured on MoB (phase not stated): heat capacity 39.42 J/(mol K) (298.16 K).", "Measured on MoB (tetragonal, I41/amd): standard entropy 25.3 J/(mol K) (298 K)."], "structure": {"cell": {"a": 3.147, "b": 8.493, "c": 3.083}, "sites": [["Mo", "4c", 0, 0.1444, 0.25], ["B", "4c", 0, 0.4402, 0.25]], "relaxed_in": "r²SCAN", "starting_structure": "a calculated one from the Materials Project"}, "ground_state": {"method": "r²SCAN", "program": "dft", "energy_above_hull_meV_per_atom": 12, "magnetic_order": "none"}, "notes_on_the_results": {"notes": ["The zone's boundary is listed only where a wave doubles the cell. The softest mode there has 98% of its kinetic energy on Mo. Mo moves furthest.", "The remaining notes are on the crystal's structure and ground state.", "The crystal lies 12 meV per atom above another structure of this formula, a measured one (COD 9008953) in space group I4_1/amd."]}, "run_times": {"this_property": ["r²SCAN single point (4 atoms, 4,096 k-points): 20 s on 4 vCPUs (AMD EPYC).", "r²SCAN single point, 70 runs: from 16 s (4 atoms, 4,096 k-points) to 76 s (16 atoms, 1,024 k-points) on 16 vCPUs (AMD EPYC), summing to 54 min.", "phonopy, phonon spectrum and thermal properties from given force constants (4 atoms): 3 s on 4 vCPUs (AMD EPYC).", "phonopy, phonon density of states from given force constants (4 atoms): 3 s on 4 vCPUs (AMD EPYC).", "phonopy, phonon dispersion from given force constants (4 atoms): 2 s on 4 vCPUs (AMD EPYC).", "Together these used 15 vCPU-hours."]}}